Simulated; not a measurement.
{"formula": "MnCO3", "space_group": "R-3c", "property": "the elastic constants, and the bulk, shear and Young's moduli", "method": {"name": "small strains, starting from the crystal as relaxed in PBE", "program": "our DFT code", "run_in": "PBE", "as_run": ["Our DFT code strained the relaxed crystal, in PBE."], "by_quantity": ["bulk modulus: PBE, Hill's mean"], "in_general": "The cell is strained slightly along each independent direction, its atoms are relaxed, and the elastic constants are read from the stresses, in the ground state's own method and magnetic order. The moduli are Hill's means for a dense polycrystal at 0 K. They say how a perfect crystal gives at first, and nothing of when it yields or breaks. Our DFT code, VASP or ABINIT gives the forces and stresses, and our own scripts fit the constants to them. Outside our DFT code they also relax the atoms, and they correct VASP's stress for its cutoff."}, "notes": ["Our DFT code strained the relaxed crystal, in PBE."], "structure": {"cell": {"a": 4.81, "c": 15.847}, "sites": [["Mn", "6b", 0, 0, 0], ["C", "6a", 0, 0, 0.25], ["O", "18e", 0.2695, 0, 0.25]], "relaxed_in": "PBE", "starting_structure": "a measured one from the Crystallography Open Database"}, "values": {"bulk_modulus_in_GPa": 94, "shear_modulus_in_GPa": 40, "Young's_modulus_in_GPa": 105}, "notes_on_the_results": {"notes": ["Elastic constants in GPa (atoms relaxed under strains of about 1%, x along a and y in the plane of a and b): C₁₁ = 184, C₁₂ = 80.7, C₁₃ = 59.8, C₃₃ = 112, C₄₄ = 33.2, C₁₄ = 10.0.", "A polycrystal, by Hill's mean: bulk modulus 93.9 GPa, shear modulus 40.1 GPa, Young's modulus 105 GPa, Poisson's ratio 0.31."]}, "run_times": {"this_calculation": ["Our DFT code, PBE relaxation in a fixed cell for the elastic constants, 5 runs (10 atoms, 196 k-points, spin-polarised): from 6 s (3 steps) to 33 s (6 steps) on 16 vCPUs, summing to 1.8 min."]}}